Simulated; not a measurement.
{"formula": "La3BO3N2", "space_group": "Pnma", "property": "point defect", "of": {"defect": "N on B's site"}, "method": {"name": "HSE06 supercell at one k-point, with the atoms held where r²SCAN left them after a search in PBEsol, and corrected for its size", "program": "VASP 6.6.1, with our DFT code for the band gap and the permittivities, and pydefect 0.10.1 for the correction"}, "notes": ["Charges from +2 to 0 were calculated, in a supercell of 108 atoms whose images lie 11.0 Å apart. There, at one mean-value k-point, away from Γ, VASP relaxed nine defect structures with PBEsol, and then, with r²SCAN, the best at each charge that the defect held. A relaxation stops, often at its first step in the second functional, once it is predicted to gain under 4 meV more in the first or 8 meV in the second, and that gain is counted. One that runs out of steps may have up to 50 meV left. The size correction (after Kumagai and Oba) uses a static permittivity of 23 to 28 by axis.", "Only the nearest neighbours are listed, so longer bonds may be left out.", "The remaining notes are on the crystal's structure and ground state.", "The gap in r²SCAN is typically 20 to 30% too narrow, by our tests."], "caution": "Some of these results are doubtful; see the notes after them.", "structure": {"cell": {"a": 12.721, "b": 3.706, "c": 11.029}, "sites": [["La", "4c", 0.1146, 0.25, 0.1101], ["La", "4c", 0.1275, 0.25, 0.7253], ["La", "4c", 0.3844, 0.25, 0.9172], ["B", "4c", 0.2902, 0.25, 0.4181], ["O", "4c", 0.4032, 0.25, 0.4211], ["O", "4c", 0.4464, 0.25, 0.7102], ["O", "4c", 0.4668, 0.25, 0.1102], ["N", "4c", 0.2329, 0.25, 0.5319], ["N", "4c", 0.2384, 0.25, 0.3002]], "relaxed_in": "r²SCAN", "starting_structure": "a calculated one from the Materials Project"}, "values": {"host_band_gap_eV": 2.15, "stable_charges": [2, 0], "further_charges_may_be_stable": true, "transition_levels": [{"charges": "+2/0", "above_valence_band_eV": 1.18, "below_conduction_band_eV": 0.97}]}, "ground_state": {"method": "r²SCAN", "program": "our DFT code", "energy_above_hull_meV_per_atom": 7, "magnetic_order": "none"}, "notes_on_the_results": {"notes": ["VASP then ran HSE06 on three of the defect's structures and on the perfect cell, with the atoms held. Those are the states that were stable in r²SCAN or might become so, and the hybrid hasn't tested any other charge. The valence-band top is the perfect cell's highest level, moved by r²SCAN's step from its k-point to the true top, and the gap of 2.1 eV is HSE06's by our DFT code.", "As the Fermi level rises through the gap, the defect's charge goes from +2 to 0. (+2/0) lies 1.18 eV above the valence-band top and 0.97 eV below the conduction-band bottom. It takes more than one electron at once (negative U), and there the charge +1 lies 0.40 eV higher. No negative state was found to be stable in the gap.", "Counting from the valence-band top, the study from r²SCAN's energies, in the same gap, has (+2/0) at 1.08 eV.", "At a charge of +2, it has 2 N at 1.29 Å and 1 O at 1.43 Å, where B had 1 O at 1.44 Å and 2 N at 1.45 Å. At a charge of 0, it has 2 N at 1.31 Å, where B had 1 O at 1.44 Å and 2 N at 1.45 Å (of which 1 O is now 2.49 Å away), and lies 0.6 Å off the site.", "Much of the conduction-band bottom lies on La, whose 4f levels r²SCAN misplaces, so the defect's levels are less sure than usual. No run was made at a negative charge, since the search stops where PBEsol shows no level of the defect's own for more electrons, so such a state isn't ruled out."], "on_the_method": {"known_error": "This sort of defect wasn't checked systematically, but donors' levels deeper than 0.1 eV were 0.3 eV from measured ones on average, and anion vacancies' 0.5 eV."}}, "run_times": {"this_property": ["Our DFT code, r²SCAN single point (36 atoms, 20 k-points): 28 s on 4 vCPUs (AMD EPYC).", "Our DFT code, HSE06 single point (36 atoms, 32 k-points): 4.6 min on 32 vCPUs (AMD EPYC).", "Our DFT code, r²SCAN single point with band energies (36 atoms, 48 k-points, bands at 4 k-points): 15 s on 16 vCPUs (AMD EPYC).", "Our DFT code, r²SCAN DFPT Γ-point phonons, permittivity and Born charges with their ground state (36 atoms, 60 k-points, further k-points of its own for the field's response): 5.7 min on 16 vCPUs (AMD EPYC).", "pydefect, finite-size charge corrections, 9 runs: 2 to 5 s each on 4 vCPUs, summing to 26 s.", "Its runs, timed or not, include those on the perfect crystal, and the semilocal search for the defect's structures."]}}